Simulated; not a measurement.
{"formula": "Y5Hf", "space_group": "Cmmm", "property": "magnetic ground state among collinear orders", "method": {"name": "r²SCAN", "program": "dft", "known_error": "On metals with no moment on V to Ni or in an f shell in our tests, it told rightly whether a magnet has a net moment or is an antiferromagnet in 4 of 7, gave moments to 7 of 18 that have no magnetic order, and made weak magnets' moments several times too large. Its competing phases and elements may have used any of our builds. Put on one zero, their energies agreed within 0.13 meV per atom in nine of ten, but about one magnetic run in fifty ended in another state."}, "notes": ["The moments are spins alone, and a site's is that within a sphere whose radius is about 0.4 of its atom's shortest bond.", "A label such as Y3 counts that element's sites, in the structure's order.", "The values with spin–orbit coupling rest on a further run, with no atom moved and the spins started along c. All the others leave it out.", "r²SCAN can give a metal moments that are too large, or that the real one lacks, and can choose the wrong order."], "caution": "Some of these results are doubtful; see the notes after them.", "structure": {"cell": {"a": 4.969, "b": 14.978, "c": 4.991}, "sites": [["Y", "2a", 0, 0, 0], ["Y", "4i", 0, 0.3407, 0], ["Y", "4j", 0, 0.1581, 0.5], ["Hf", "2c", 0.5, 0, 0.5]], "relaxed_in": "r²SCAN", "starting_structure": "a calculated one from the Alexandria database"}, "values": {"magnetic_order": "ferromagnetic", "kind_of_order_is_decided_in_this_method": false, "net_moment_μB_per_formula_unit": 0.53, "magnetisation_T": 0.033, "site_moments_μB": {"Y3": -0.06, "Hf": 0.51}, "spin_polarisation_at_fermi_level_percent": -24, "with_spin_orbit": {"sizes_of_spin_moments_μB": {"Hf": 0.44}, "net_spin_moment_μB_per_formula_unit": 0.46}, "without_it_on_the_same_k_points": {"sizes_of_spin_moments_μB": {"Hf": 0.47}, "net_spin_moment_μB_per_formula_unit": 0.5}, "list_of_orders": [{"order": "parallel spins", "energy_meV_per_magnetic_atom": 0}, {"order": "the ground state's order", "energy_meV_per_magnetic_atom": 4.8}, {"order": "spins opposed in all of the Hf–Y1 pairs at 3.52 Å and none of the Hf–Hf pairs at 4.97 Å", "energy_meV_per_magnetic_atom": 8.0}]}, "ground_state": {"method": "r²SCAN", "program": "dft", "energy_above_hull_meV_per_atom": 162}, "notes_on_the_results": {"notes": ["By their coarse meshes of k-points, the list's energies can be several meV off.", "The polarisation is averaged over about 0.1 eV, and is negative since it favours the minority spin.", "The magnetic order is undecided, since the lowest states are too close to rank with confidence. One of them has opposed spins and no net moment, and the values are for another.", "This is the lowest state found from eight collinear starts. The list's distances and energies, per Hf, are from rougher runs with fewer k-points, on the structure relaxed from parallel spins. With the full k-points, and relaxed only where that promised a gain, the best other state of short period lies 7.1 meV per Hf higher. An order that turns over less often, as with two layers up and two down, or unevenly, as with one spin in four, lies closer to parallel spins, at +3.6 meV per Hf with the full k-points, but isn't counted as the best other state. The list leaves out further states, from +8.3 up."]}}